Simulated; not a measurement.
{"material": "amorphous SiO₂/largely crystalline HfO₂ with an oxide layer of 50% Bi and 50% La", "family": "dipole layers between amorphous silica and largely crystalline hafnia", "design": {"dopant": "La", "codopant": "Bi", "share": 50}, "added_cations_1e14_per_cm2": {"Bi": 3.63, "La": 3.63}, "method": "Learned potentials made this structure. NEP89 quenched the two films, and PET-MAD relaxed them, and then, with every mass set to 25 u, melted the middle of the stack at 5000 K, held it at 3200 K for 4.5 ps, cooled it to 1400 K in 9 ps and then to 100 K, and relaxed it. r²SCAN at 500 eV (PAW, Γ point, dipole correction) then relaxed it for up to 12 steps, towards 0.12 eV/Å. Atoms tagged 0 stayed where the potentials put them, and those tagged 2 moved as one body. The undoped stacks' and crystalline oxides' values were calculated beforehand in the DFT code, with the same PAW files. A threshold shift is the vacuum step of a blank, which is the same stack with a layer of HfO₂, less this stack's.", "check_against_measurements": "This method missed its check: for six elements, differences between mean shifts were 0.32 V off, where 0.25 was allowed and predicting no change gives 0.44. That supports a large change's direction, and not its size. The other quantities are unchecked. No measured shift was compared for Bi.", "limits": "There is no silicon channel, gate metal or fixed charge, and the layer was put at the interface by hand. The potentials have no explicit long-range electrostatics. PET-MAD's energies favour large dipoles more than r²SCAN's do, so it probably exaggerates differences between layers. The slab's free faces can set its gap. The melt's height is fixed by an assumed volume for each oxide, which the added thickness mostly repeats.", "note": "This is one small glass. Its step scatters from glass to glass by 0.6 to 1.2 V, depending on the layer, so only the mean of many is a prediction. A state's shares are as the DFT code divides it among the atoms, and another division would give other shares.", "zero_of_the_shifts": "The blank only adds HfO₂ to HfO₂, which should shift nothing, yet its vacuum step lies 0.26 ± 0.05 V from that of the stack with no layer, for an unknown cause. So the zero of these shifts is unsure by about that much, and those from the blank were mostly more negative than the measured ones.", "threshold_shift_of_all_cells_V": {"mean": -0.727, "standard_error": 0.077, "cells": 128, "mean_from_the_stack_with_no_layer": -0.463}, "r2SCAN": {"vacuum_step_hafnia_less_silica_eV": -1.222, "slab_gap_eV": 3.891, "highest_filled_state_shares": {"O": 0.79, "Si": 0.0, "Hf": 0.04, "Bi": 0.17, "La": 0.0}, "lowest_empty_state_shares": {"O": 0.42, "Si": 0.0, "Hf": 0.2, "Bi": 0.3, "La": 0.08}, "threshold_shift_V": -0.702, "largest_force_left_eV_per_angstrom": 0.094, "dopants": {"Bi": {"effective_coordination_number": 4.28, "oxygen_bond_angstrom": 2.241, "share_of_its_oxygens_on_Si": 0.06, "share_of_its_oxygens_on_Hf": 0.81}, "La": {"effective_coordination_number": 4.51, "oxygen_bond_angstrom": 2.388, "share_of_its_oxygens_on_Si": 0.35, "share_of_its_oxygens_on_Hf": 0.53}}, "Si_O_Si_bridges": 46, "oxygens_on_one_Si": 5, "O_O_bonds": 0}, "structure_from_the_learned_potentials": {"cell_angstrom": [10.5, 10.5, 30.0], "elements": "O O O O O Si O Si O O O O Si O Si O Si O Si O O O O Si O Si Si Si O Si O O O Si O Si Si O Si Si O O Si O O Si O Si O O O O O O O Si Si O O O O Si O O O O O O Si O O Si O O O O Hf O Hf Hf Hf Hf O O O O O O O Hf O O O O O O Hf O Hf Hf O O O O O O Hf O O O O Hf O Hf O O O Hf O Hf O O O O Hf O O O O O Hf Hf Hf O O Hf Hf O O Hf O Hf Hf Hf Bi O La La La O Bi O O O O O Bi La O O O Bi O O", "tags": "11101000101010011001111111101001000111111101001000110011101000000100001011211122222121222121112122121111212211212121222222112212221211111211211211111111111111111111", "positions_angstrom": [[4.319, 1.772, 10.557], [2.371, 7.597, 10.013], [6.079, 5.543, 11.688], [7.817, 4.798, 8.228], [9.617, 7.753, 17.051], [1.522, 1.25, 6.477], [5.402, 3.393, 7.971], [4.64, 0.647, 6.608], [5.883, 0.552, 20.919], [2.52, 8.545, 5.657], [4.128, 4.636, 10.02], [1.077, 5.396, 6.958], [4.584, 0.421, 9.719], [9.558, 6.74, 8.189], [8.636, 4.002, 7.071], [9.726, 1.03, 9.84], [3.39, 7.442, 11.254], [3.071, 0.876, 6.363], [10.462, 2.067, 8.83], [2.959, 8.631, 12.303], [0.9, 5.322, 11.488], [7.437, 6.846, 9.77], [4.75, 3.493, 12.367], [9.816, 5.072, 11.919], [2.396, 0.839, 11.92], [1.863, 9.912, 12.418], [5.568, 0.926, 13.997], [1.106, 8.886, 6.374], [8.875, 5.705, 13.009], [4.436, 5.568, 5.976], [0.708, 10.421, 5.914], [0.807, 3.048, 9.868], [4.964, 9.688, 5.974], [10.241, 6.297, 6.769], [1.336, 2.779, 5.871], [6.838, 9.693, 11.621], [4.558, 4.852, 11.562], [9.505, 0.932, 12.658], [3.584, 2.088, 11.997], [9.699, 0.164, 11.263], [3.574, 6.063, 12.158], [9.15, 5.067, 10.43], [2.011, 4.146, 6.504], [8.33, 9.806, 11.053], [1.316, 8.785, 8.001], [4.153, 4.334, 8.455], [2.407, 3.248, 12.024], [5.995, 3.208, 6.446], [0.04, 7.7, 5.991], [4.352, 5.691, 7.596], [1.599, 9.991, 14.046], [0.513, 9.678, 11.493], [7.597, 3.036, 6.341], [9.241, 5.176, 6.102], [3.184, 10.084, 9.676], [1.028, 3.655, 11.333], [6.342, 6.994, 10.932], [9.753, 3.099, 7.812], [6.698, 8.121, 12.051], [5.626, 4.54, 5.582], [3.855, 8.33, 7.896], [4.02, 8.399, 6.266], [4.667, 7.1, 5.53], [5.421, 1.825, 5.842], [1.115, 1.322, 8.022], [5.763, 10.116, 10.492], [2.792, 3.655, 7.857], [5.012, 0.698, 8.192], [2.661, 8.774, 8.918], [3.067, 4.83, 5.462], [6.745, 6.476, 15.27], [8.626, 5.834, 9.157], [8.638, 3.374, 15.358], [5.357, 3.283, 19.469], [2.31, 2.047, 24.537], [5.477, 5.752, 20.792], [4.221, 9.666, 20.434], [3.654, 8.087, 19.441], [7.559, 8.444, 24.11], [2.308, 5.858, 23.015], [0.559, 8.446, 24.113], [0.559, 3.194, 24.112], [7.559, 6.971, 22.722], [9.567, 5.69, 20.681], [0.558, 9.696, 22.528], [7.264, 10.35, 18.737], [0.56, 1.723, 22.722], [5.81, 7.3, 24.536], [0.56, 4.446, 22.53], [3.893, 4.382, 20.458], [9.307, 9.738, 24.483], [3.18, 3.105, 17.45], [0.92, 8.472, 18.903], [6.25, 5.496, 17.87], [9.308, 2.047, 24.536], [0.866, 0.654, 18.711], [4.06, 8.444, 24.113], [7.558, 1.722, 22.722], [5.968, 10.189, 17.068], [5.808, 5.858, 23.014], [2.228, 5.44, 20.94], [2.635, 2.839, 20.069], [2.644, 0.503, 16.632], [0.025, 0.943, 15.856], [2.308, 7.298, 24.538], [9.224, 0.337, 20.86], [5.808, 0.609, 23.012], [9.309, 7.298, 24.538], [4.41, 0.294, 18.714], [6.499, 2.163, 14.408], [4.057, 4.444, 22.531], [9.992, 6.997, 18.946], [7.558, 9.695, 22.526], [5.281, 7.024, 19.144], [4.057, 9.694, 22.529], [5.502, 8.159, 17.264], [2.306, 9.739, 24.486], [2.308, 0.609, 23.013], [0.559, 6.972, 22.723], [9.309, 0.61, 23.011], [5.809, 2.048, 24.537], [5.808, 4.49, 24.488], [1.0, 4.246, 16.049], [9.516, 8.365, 20.45], [7.559, 3.194, 24.113], [4.059, 1.722, 22.723], [8.185, 2.841, 19.489], [4.058, 6.971, 22.726], [7.556, 4.445, 22.529], [2.306, 4.489, 24.489], [6.629, 1.695, 19.376], [9.309, 5.859, 23.013], [7.732, 9.265, 20.418], [0.956, 5.545, 18.562], [4.239, 5.027, 15.933], [2.341, 5.276, 17.071], [2.701, 1.424, 18.54], [9.308, 4.488, 24.486], [2.386, 0.11, 20.802], [7.627, 7.348, 16.882], [5.809, 9.74, 24.486], [0.465, 9.919, 20.297], [5.086, 3.864, 17.426], [4.059, 3.194, 24.114], [0.647, 4.101, 20.352], [8.845, 5.431, 17.862], [4.494, 7.202, 15.206], [7.198, 4.536, 13.99], [1.009, 9.229, 16.734], [6.558, 0.06, 12.977], [7.625, 4.9, 19.8], [2.498, 7.123, 16.291], [4.16, 1.353, 13.38], [6.116, 1.935, 17.36], [3.854, 5.355, 18.635], [5.876, 8.441, 20.579], [1.849, 1.493, 14.961], [8.592, 0.959, 14.66], [5.217, 10.422, 15.228], [7.575, 9.366, 16.217], [4.847, 7.482, 10.49], [9.782, 3.576, 17.06], [10.144, 3.466, 12.234], [7.603, 7.507, 18.979]]}, "structure_after_r2SCAN": {"cell_angstrom": [10.5, 10.5, 30.0], "elements": "O O O O O Si O Si O O O O Si O Si O Si O Si O O O O Si O Si Si Si O Si O O O Si O Si Si O Si Si O O Si O O Si O Si O O O O O O O Si Si O O O O Si O O O O O O Si O O Si O O O O Hf O Hf Hf Hf Hf O O O O O O O Hf O O O O O O Hf O Hf Hf O O O O O O Hf O O O O Hf O Hf O O O Hf O Hf O O O O Hf O O O O O Hf Hf Hf O O Hf Hf O O Hf O Hf Hf Hf Bi O La La La O Bi O O O O O Bi La O O O Bi O O", "tags": "11101000101010011001111111101001000111111101001000110011101000000100001011211122222121222121112122121111212211212121222222112212221211111211211211111111111111111111", "positions_angstrom": [[4.375, 1.763, 10.529], [2.393, 7.577, 9.997], [6.124, 5.56, 11.693], [7.817, 4.798, 8.228], [10.059, 7.694, 16.78], [1.522, 1.25, 6.477], [5.402, 3.393, 7.971], [4.64, 0.647, 6.608], [6.353, 0.411, 20.605], [2.52, 8.545, 5.657], [4.141, 4.654, 10.017], [1.077, 5.396, 6.958], [4.618, 0.4, 9.712], [9.558, 6.74, 8.189], [8.636, 4.002, 7.071], [9.682, 0.987, 9.741], [3.415, 7.432, 11.236], [3.071, 0.876, 6.363], [10.462, 2.067, 8.83], [3.0, 8.628, 12.268], [1.1, 5.332, 11.299], [7.452, 6.849, 9.769], [4.773, 3.484, 12.315], [10.04, 5.286, 11.814], [2.5, 0.819, 11.942], [1.896, 9.901, 12.369], [5.782, 0.978, 13.896], [1.106, 8.886, 6.374], [9.208, 6.069, 12.883], [4.436, 5.568, 5.976], [0.708, 10.421, 5.914], [0.789, 2.981, 9.921], [4.964, 9.688, 5.974], [10.241, 6.297, 6.769], [1.336, 2.779, 5.871], [6.929, 9.694, 11.547], [4.604, 4.86, 11.554], [9.634, 0.994, 12.501], [3.673, 2.082, 11.98], [9.767, 0.135, 11.159], [3.644, 6.076, 12.172], [9.237, 5.103, 10.404], [2.011, 4.146, 6.504], [8.433, 9.707, 11.008], [1.316, 8.785, 8.001], [4.153, 4.334, 8.455], [2.433, 3.196, 12.047], [5.995, 3.208, 6.446], [0.04, 7.7, 5.991], [4.352, 5.691, 7.596], [1.534, 9.974, 13.964], [0.602, 9.676, 11.359], [7.597, 3.036, 6.341], [9.241, 5.176, 6.102], [3.213, 10.068, 9.686], [1.085, 3.65, 11.341], [6.358, 7.01, 10.923], [9.753, 3.099, 7.812], [6.698, 8.145, 12.042], [5.626, 4.54, 5.582], [3.855, 8.33, 7.896], [4.02, 8.399, 6.266], [4.667, 7.1, 5.53], [5.421, 1.825, 5.842], [1.115, 1.322, 8.022], [5.839, 10.098, 10.427], [2.792, 3.655, 7.857], [5.012, 0.698, 8.192], [2.661, 8.774, 8.918], [3.067, 4.83, 5.462], [7.19, 6.368, 15.012], [8.626, 5.834, 9.157], [8.947, 3.342, 15.253], [5.872, 3.117, 19.186], [2.788, 1.883, 24.231], [5.948, 5.605, 20.497], [4.682, 9.51, 20.135], [4.104, 7.921, 19.175], [8.038, 8.281, 23.804], [2.787, 5.694, 22.709], [1.038, 8.282, 23.807], [1.038, 3.03, 23.806], [8.038, 6.808, 22.416], [10.074, 5.569, 20.371], [1.037, 9.532, 22.222], [7.75, 10.207, 18.466], [1.039, 1.559, 22.416], [6.289, 7.136, 24.23], [1.038, 4.282, 22.224], [4.386, 4.219, 20.152], [9.786, 9.575, 24.177], [3.697, 2.934, 17.168], [1.414, 8.367, 18.578], [6.733, 5.326, 17.583], [9.787, 1.883, 24.23], [1.268, 0.592, 18.48], [4.539, 8.28, 23.807], [8.037, 1.558, 22.416], [6.378, 10.048, 16.87], [6.287, 5.694, 22.708], [2.719, 5.286, 20.63], [3.108, 2.698, 19.769], [2.903, 0.466, 16.357], [0.224, 1.167, 15.765], [2.788, 7.134, 24.232], [9.663, 0.194, 20.556], [6.287, 0.445, 22.706], [9.788, 7.134, 24.232], [4.816, 0.086, 18.374], [6.709, 2.228, 14.286], [4.536, 4.28, 22.225], [10.515, 6.872, 18.639], [8.037, 9.531, 22.22], [5.732, 6.878, 18.865], [4.536, 9.53, 22.223], [5.951, 7.997, 16.996], [2.785, 9.576, 24.18], [2.787, 0.445, 22.707], [1.038, 6.809, 22.417], [9.788, 0.446, 22.705], [6.288, 1.885, 24.231], [6.287, 4.326, 24.182], [1.514, 3.969, 15.766], [9.985, 8.226, 20.124], [8.038, 3.03, 23.807], [4.538, 1.558, 22.417], [8.744, 2.754, 19.123], [4.537, 6.807, 22.42], [8.036, 4.281, 22.223], [2.785, 4.325, 24.183], [7.2, 1.572, 19.12], [9.788, 5.695, 22.707], [8.191, 9.102, 20.128], [1.452, 5.396, 18.241], [4.713, 4.889, 15.658], [2.837, 5.11, 16.754], [3.136, 1.264, 18.273], [9.787, 4.324, 24.18], [2.858, -0.031, 20.486], [8.076, 7.236, 16.618], [6.288, 9.576, 24.18], [0.923, 9.793, 19.985], [5.587, 3.69, 17.124], [4.538, 3.03, 23.808], [1.131, 3.958, 20.041], [9.331, 5.376, 17.578], [4.947, 7.071, 14.9], [7.697, 4.489, 13.761], [1.435, 9.078, 16.367], [6.746, 0.147, 12.839], [8.126, 4.802, 19.468], [2.916, 6.971, 15.978], [4.338, 1.329, 13.318], [6.646, 1.747, 17.129], [4.333, 5.184, 18.327], [6.328, 8.295, 20.294], [2.047, 1.614, 14.815], [8.818, 0.889, 14.569], [5.549, 10.424, 15.105], [7.975, 9.264, 15.926], [4.868, 7.474, 10.465], [10.239, 3.396, 16.858], [10.213, 3.68, 12.292], [8.018, 7.377, 18.698]]}, "run_times": ["melt and quench of 2 cells with the learned potential PET-MAD, 64 runs (164 atoms): 2,328 to 7,603 s each on 4 vCPUs (AMD EPYC, Intel Xeon).", "r²SCAN relaxation, 128 runs (164 atoms): 131 to 1,027 s each on 16 vCPUs (AMD EPYC, Intel Xeon).", "HSE06 single point, 4 runs (164 atoms): 417 to 1,067 s each on 16 vCPUs (AMD EPYC, Intel Xeon)."]}